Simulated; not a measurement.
{"formula": "HfTi5C6", "space_group": "C2/m", "property": "Bader charges", "method": {"name": "r²SCAN, with Bader's analysis of the density", "program": "our DFT code", "known_error": "In our tests on over 100 crystals, our DFT code's and VASP's mean charges of an element differed by 0.01 e in the median, and by about 0.3 e at most, in perchlorates, where our DFT code's match a calculation with all the electrons."}, "notes": ["A Bader charge is not an oxidation state: in a salt it's usually smaller, and in an alloy it also counts how the atoms share the space.", "Our own script averages the atoms' charges, and gives any maximum of the density on a bond between two like atoms of a non-metal or metalloid to those atoms.", "Electrons between the atoms, as in an electride, count as an atom's unless the density has a maximum there.", "The values leave out spin–orbit coupling."], "values": {"mean_charges_e": {"Hf": 2.02, "Ti": 1.79, "C": -1.83}, "mean_basin_volumes_Å3": {"Hf": 10.5, "Ti": 7.9, "C": 12.8}}, "structure": {"cell": {"a": 5.373, "b": 9.306, "c": 5.372, "beta": 109.47}, "sites": [["Hf", "2a", 0, 0, 0], ["Ti", "2d", 0, 0.5, 0.5], ["Ti", "4g", 0, 0.3335, 0], ["Ti", "4h", 0, 0.1675, 0.5], ["C", "4i", 0.2555, 0, 0.7462], ["C", "8j", 0.2451, 0.33, 0.7453]], "relaxed_in": "r²SCAN", "starting_structure": "a calculated one from the Alexandria database"}, "ground_state": {"method": "r²SCAN", "program": "our DFT code", "energy_above_hull_meV_per_atom": 30, "magnetic_order": "none"}, "run_times": {"this_property": ["Our DFT code, r²SCAN single point with Bader charges (12 atoms, 9×9×9 k-mesh): 14 s on 16 vCPUs (AMD EPYC)."]}}